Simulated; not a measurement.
{"formula": "CrTa2O6", "space_group": "P2_1/c", "property": "refractive index and optical absorption", "method": {"name": "r²SCAN+U by independent particles, moved to HSE06's gap, without excitons, local fields, phonons or spin–orbit coupling", "program": "dft", "known_error": "We have no test on magnets, and in our tests on 54 other crystals with direct gaps over 1.2 eV, it missed the refractive index measured below the gap by 3% on average."}, "notes": ["HSE06 can hold up moments and open a false gap in a compound that is really a metal, as many with one d electron or a mixed valence are.", "The onsets share the error of HSE06's gap. In our tests on 44 magnetic insulators of 3d metals, HSE06 missed the measured gap, mostly an edge of absorption, by 0.7 eV on average, and was usually too wide.", "Coordinates of k are in the reciprocal axes of the conventional cell.", "The remaining notes are on the crystal's structure and ground state.", "In our tests on oxides, the gap in r²SCAN with a U missed measured ones by 0.5 eV on average, and was about as often too wide as too narrow.", "r²SCAN+U can choose the wrong magnetic order, or give one to a crystal that really has none."], "caution": "Some of these results are doubtful; see the notes after them.", "values": {"refractive_index_at_long_wavelengths": 2.6, "electronic_permittivity": 6.76, "refractive_index_at_589_nm": 1.58, "refractive_index_at_589_nm_by_polarisation": {"along b": 1.0, "along a": 1.06, "perpendicular to the ab plane": 2.67}, "birefringence_at_long_wavelengths": 0.223, "birefringence_at_589_nm": 1.669, "abbe_number": null, "onset_of_direct_absorption_at_1_per_μm_eV": 1.59, "onset_above_band_gap_eV": 0.2, "onset_of_direct_absorption_at_10_per_μm_eV": 1.65, "direct_absorption_at_589_nm_per_μm": 30, "efficiency_of_an_ideal_solar_cell_0.5_μm_thick_by_direct_absorption_percent": 25.9}, "structure": {"cell": {"a": 4.748, "b": 4.756, "c": 10.319, "beta": 116.14}, "sites": [["Cr", "2a", 0, 0, 0], ["Ta", "4e", 0.3322, 0.0163, 0.3326], ["O", "4e", 0.0266, 0.1867, 0.8264], ["O", "4e", 0.3103, 0.6893, 0.9989], ["O", "4e", 0.3913, 0.226, 0.1839]], "relaxed_in": "r²SCAN+U (U = 1 eV on Cr)", "starting_structure": "a calculated one from the Materials Project"}, "ground_state": {"method": "r²SCAN+U", "program": "dft", "energy_above_hull_meV_per_atom": 22, "magnetic_order": "antiferromagnetic"}, "notes_on_the_results": {"notes": ["Every transition is moved up by 0.94 eV, which makes the least direct gap 1.59 eV, as in HSE06. The band gap in HSE06 is 1.39 eV, and without phonons nothing is absorbed between the two.", "The transition across r²SCAN+U's least direct gap, at a point near k = (0.35, 0, −0.23), is weak: its Kane energy 2|p|²/m is 0.16 eV, as a mean over polarisations. No transition at that point up to 3.0 eV higher has a mean Kane energy of 1 eV. But absorption is strong just above that gap, so the transition across the least direct gap doesn't describe the edge.", "Some polarisation reaches 1 per μm at 1.59 eV, and at 1.67 eV all of them do, a spread of 0.08 eV. The first polarisation lies nearly perpendicular to the bc plane and the last at 13° from c, 85° apart.", "Up to 9 eV, the mean ε₂, smoothed, has peaks of 10 at 1.9 eV, 2.0 at 3.7 eV and 5.8 at 6.8 eV.", "Light of 589 nm lies above the direct gap, so the index there is the real part of a complex one, which we haven't tested and which can change fast with the wavelength. The mean index doesn't rise from 656 nm to 486, where it is 3.46 and 1.98, so it has no Abbe number.", "The mean indices, the absorption, its onsets and the efficiency are from n and k averaged over the three principal polarisations, whose permittivities are the eigenvalues of the complex tensor. The electronic permittivity is the mean of those eigenvalues in the static limit, and so needn't be the mean index squared. At 589 nm the three polarisations have indices of 1.00, 1.07 and 2.67, and coefficients 4πk/λ of 40, 37 and 12 per μm. The onsets that are given for single polarisations are for linear ones, which needn't be these. Where the polarisations differ much, a real film or powder can be far from their mean, depending on its grains' size and orientation. Strong transitions at lower photon energies push at least one polarisation's ε₁ near or below zero there. Local fields and those transitions' lifetimes would move and weaken that resonance, so the values at this wavelength are only rough.", "Sunlight (AM1.5G) offers 33.4 mA/cm² above the band gap of 1.39 eV, of which a film 500 nm thick on a mirror, with no reflection at its front, absorbs 25.9 by direct transitions. With only the radiative loss of a perfect absorber with that gap, a film's efficiency would be 25.9%. That is as uncertain as the absorption near the edge.", "The shift exceeds the gap that it corrects, so the strength of the absorption near the edge is uncertain. Where that absorption is strong, the index is uncertain too, even at long wavelengths. In a magnet one shift for all transitions is crude, and those within an ion's own shell, which colour many such crystals, are missing.", "The remaining notes are on the crystal's structure and ground state.", "The lowest calculated mixture of competing phases rests on the fitted energy of Cr, with which that metal's compounds are usually off by 0.1 eV for each of its atoms, and seldom by over 0.3. Alloys and other metal-rich compounds of Cr are left out in r²SCAN+U, and one of them might lower the mixture."]}, "run_times": {"this_property": ["HSE06 single point with band energies (18 atoms, 36 k-points, bands at 6 k-points, spin-polarised): 55 s on 16 vCPUs (AMD EPYC).", "r²SCAN+U single point with independent-particle optics, 2 runs (18 atoms, 180 k-points, spin-polarised): 45 s (1 k-point for the optics, 53 empty bands) and 14 min (79 empty bands) on 16 vCPUs (AMD EPYC).", "Together these used 4.3 vCPU-hours."]}}